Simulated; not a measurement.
{"material": "YCu₅ on Ge(110)", "family": "metallic compounds on silicon and germanium", "design": {"semiconductor": "Ge", "face": "(110)", "contact": "YCu5"}, "name": "YCu₅ on Ge(110)", "semiconductor": "Ge", "semiconductor_face": "(110)", "contact": "YCu5", "contact_structure": "relaxed from COD 2106139", "contact_space_group": "P6/mmm", "spin": "none, so any magnetic order is left out", "terminating_element": null, "segregated_element": null, "method": "Periodic cells of alternating semiconductor and contact, each with two interfaces and its own orientation of the contact, which takes the strain. The learned potential PET-MAD chose each cell's endings and arrangement. Our DFT code then relaxed all but the semiconductor's middle in r²SCAN (PAW, 480 eV). A barrier joins r²SCAN's Fermi level to the bulk's HSE06 band edges through the electrostatic potential in that middle, with spin–orbit coupling in the valence edge. It and the interface energy are means of the cell's two interfaces. The interface energy is against the bulk semiconductor and the strained contact, whose strain energy is the learned potential's, at the chemical potentials given, which are in the middle of any range that is left free, and against the pure element for any added atoms. That with no reservoir has each cell at the potentials that favour it least, of those that the two crystals allow. A relaxation has settled once its forces are under 0.12 eV/Å and the next step promises under 0.03 eV, or once they are under 0.35 eV/Å and two steps have gained under 0.03 eV.", "check_against_measurements": {"summary": "This method failed its comparison with measurements on such contacts. Against published barriers of 12 compound contacts on Si and Ge, half of them sputtered nitrides and most with one reading, it was 0.30 eV off (root mean square). The difference between two contacts was 0.36 eV off, which is worse than the 0.26 eV of predicting none, and had the right sign in only 7 of 18 pairs that differ by 0.2 eV or more. Three of the nitrides, including the worst miss, had an amorphous layer at the interface, which the calculation lacks, but it fails without them too. SiGe and interface energies are unchecked. So these values are this method's, and aren't known to be a real contact's.", "properties": {}}, "known_limit": "In the comparison with measurements, six of the seven contacts on Ge whose electron barriers were calculated under 0.35 eV measure 0.49 to 0.60 eV. So a low calculated electron barrier on Ge, or a high one for holes, is probably not a real contact's.", "notes": ["every interface is clean and at 0 K; the search lets the outer 3 to 4 Å of each crystal mix, which for a reactive metal can take up most or all of the contact, as that may be only 11 Å thick", "the search is short and can miss the lowest arrangement, and the barriers have no image lowering or band bending", "the k-mesh is shifted to leave out the zone's centre, so states at a band's very edge aren't sampled; a negative barrier means that the Fermi level lies in the band, and its size is rough", "VASP supplied the band edges' small steps from the k-mesh to the true extrema, and the spin–orbit shift"], "caution": "Some of these results are doubtful; see the notes after them.", "electron_barrier_eV": 0.38, "hole_barrier_eV": 0.27, "hse06_band_gap_eV": 0.65, "interface_energy_J_per_m2": 0.33, "interface_energy_with_no_reservoir_J_per_m2": 0.51, "values_are": "means over the cells", "cells_without_a_result": 0, "barrier_standard_error_eV": 0.1, "barrier_standard_error_is": "from the 0.14 eV by which such a contact's cells usually scatter", "chemical_potentials_against_the_elements_eV": {"Ge": 0.0, "Y": -0.6, "Cu": -0.12}, "cells": [{"contact_face": "(20-21)", "contact_strains_percent": [4.6, -4.8], "area_angstrom2": 91.1, "formula": "Cu58Ge103Y16", "electron_barrier_eV": 0.33, "hole_barrier_eV": 0.32, "interface_energy_J_per_m2": 0.19, "rough_electron_barriers_at_the_semiconductors_upper_and_lower_faces_from_the_field_in_its_middle_eV": [0.41, 0.24], "k_mesh": [4, 4, 1], "largest_force_eV_per_angstrom": 0.051, "relaxation_settled": true, "thickest_mixed_layer_angstrom": 3.1, "contact_atoms": 74, "contact_atoms_over_3.6_angstrom_from_the_semiconductors": 39, "structure_from_the_learned_potential": {"lattice_angstrom": [[8.027, 5.676, 0.0], [-8.027, 5.676, 0.0], [2.947, 0.507, 37.64]], "species": ["Cu", "Cu", "Cu", "Cu", "Cu", "Cu", "Cu", "Cu", "Cu", "Cu", "Y", "Y", "Cu", "Cu", "Cu", "Cu", "Cu", "Ge", "Cu", "Cu", "Cu", "Cu", "Y", "Y", "Ge", "Ge", "Ge", "Ge", "Ge", "Ge", "Ge", "Y", "Ge", "Ge", "Ge", "Ge", "Ge", "Ge", "Ge", "Ge", "Ge", "Ge", "Ge", "Ge", "Ge", "Ge", "Ge", "Ge", "Ge", "Ge", "Ge", "Ge", "Ge", "Ge", "Ge", "Ge", "Ge", "Ge", "Ge", "Ge", "Ge", "Ge", "Ge", "Ge", "Ge", "Ge", "Ge", "Ge", "Ge", "Ge", "Ge", "Ge", "Ge", "Ge", "Ge", "Ge", "Ge", "Ge", "Ge", "Ge", "Ge", "Ge", "Ge", "Ge", "Ge", "Ge", "Ge", "Ge", "Ge", "Ge", "Ge", "Ge", "Ge", "Ge", "Ge", "Ge", "Ge", "Ge", "Ge", "Ge", "Ge", "Ge", "Ge", "Ge", "Ge", "Ge", "Ge", "Ge", "Ge", "Ge", "Ge", "Ge", "Ge", "Ge", "Ge", "Ge", "Ge", "Ge", "Ge", "Ge", "Y", "Ge", "Ge", "Ge", "Ge", "Ge", "Ge", "Y", "Y", "Cu", "Cu", "Ge", "Cu", "Cu", "Cu", "Cu", "Cu", "Cu", "Cu", "Y", "Y", "Cu", "Cu", "Cu", "Cu", "Cu", "Cu", "Cu", "Cu", "Cu", "Cu", "Y", "Y", "Cu", "Cu", "Cu", "Cu", "Cu", "Cu", "Cu", "Cu", "Cu", "Cu", "Y", "Y", "Cu", "Cu", "Cu", "Cu", "Cu", "Cu", "Cu", "Cu", "Cu", "Cu", "Y", "Y"], "cartesian_positions_angstrom": [[-1.436, 7.933, -16.379], [2.657, 4.989, -16.359], [5.108, 5.953, -16.112], [3.052, 7.329, -16.027], [-0.895, 10.254, -15.994], [1.046, 8.737, -15.971], [-3.042, 5.963, -15.986], [1.099, 3.102, -15.938], [-0.667, 1.329, -15.726], [-4.663, 3.995, -15.441], [0.055, 5.8, -15.393], [-3.862, 8.63, -14.968], [4.979, 7.778, -14.543], [3.626, 5.655, -14.241], [1.084, 10.453, -14.19], [-0.641, 8.646, -14.148], [-2.648, 4.514, -14.046], [1.129, 1.538, -14.014], [-4.664, 5.986, -13.946], [-0.703, 3.141, -13.949], [-2.117, 6.761, -13.67], [1.699, 4.139, -13.592], [6.483, 5.793, -13.166], [2.338, 7.873, -13.085], [-0.193, 5.448, -12.663], [2.876, 2.123, -12.266], [-2.623, 2.69, -12.246], [3.827, 4.507, -12.169], [-2.084, 8.614, -12.113], [-4.31, 4.498, -12.047], [0.337, 9.523, -11.932], [0.14, 2.994, -11.133], [1.986, 7.366, -10.227], [0.046, 11.25, -10.169], [0.004, 5.901, -10.148], [5.902, 6.994, -10.097], [3.814, 5.681, -9.982], [-2.05, 7.227, -10.04], [-5.855, 6.958, -9.961], [-3.869, 5.588, -9.932], [-0.022, 4.312, -8.124], [-1.984, 2.782, -8.067], [1.992, 8.5, -8.052], [2.003, 2.858, -8.036], [0.011, 9.967, -8.034], [4.019, 4.25, -8.008], [-1.994, 8.551, -7.998], [-3.995, 4.186, -7.963], [2.007, 7.095, -6.02], [-2.007, 7.095, -6.02], [6.02, 7.095, -6.02], [-6.02, 7.095, -6.02], [-4.013, 5.676, -6.02], [0.0, 0.0, -6.02], [0.0, 5.676, -6.02], [4.013, 5.676, -6.02], [-4.013, 4.257, -4.013], [0.0, 9.932, -4.013], [0.0, 4.257, -4.013], [4.013, 4.257, -4.013], [-2.007, 8.514, -4.013], [2.007, 2.838, -4.013], [2.007, 8.514, -4.013], [-2.007, 2.838, -4.013], [-2.007, 7.095, -2.007], [-6.02, 7.095, -2.007], [2.007, 7.095, -2.007], [6.02, 7.095, -2.007], [-8.027, 5.676, -2.007], [4.013, 5.676, -2.007], [-4.013, 5.676, -2.007], [0.0, 5.676, -2.007], [0.0, 9.932, 0.0], [4.013, 4.257, 0.0], [-4.013, 4.257, 0.0], [0.0, 4.257, 0.0], [2.007, 2.838, 0.0], [-2.007, 2.838, 0.0], [-2.007, 8.514, 0.0], [2.007, 8.514, 0.0], [-6.02, 7.095, 2.007], [6.02, 7.095, 2.007], [-2.007, 7.095, 2.007], [2.007, 7.095, 2.007], [4.013, 5.676, 2.007], [0.0, 5.676, 2.007], [-8.027, 5.676, 2.007], [-4.013, 5.676, 2.007], [4.013, 4.257, 4.013], [0.0, 4.257, 4.013], [0.0, 9.932, 4.013], [-4.013, 4.257, 4.013], [-2.007, 2.838, 4.013], [2.007, 8.514, 4.013], [2.007, 2.838, 4.013], [-2.007, 8.514, 4.013], [6.02, 7.095, 6.02], [2.007, 7.095, 6.02], [-6.02, 7.095, 6.02], [-2.007, 7.095, 6.02], [0.0, 5.676, 6.02], [-4.013, 5.676, 6.02], [4.013, 5.676, 6.02], [0.0, 0.0, 6.02], [4.02, 4.242, 8.011], [2.02, 8.529, 8.02], [-2.031, 2.821, 8.013], [-3.98, 4.282, 8.046], [-0.004, 9.939, 8.042], [-0.05, 4.259, 8.05], [-2.001, 8.503, 8.048], [1.999, 2.758, 8.097], [-0.293, 5.94, 9.929], [-1.822, 1.319, 9.956], [4.097, 5.682, 10.041], [-3.815, 5.697, 10.073], [1.955, 7.125, 10.064], [-6.01, 6.788, 10.121], [0.02, 11.004, 10.255], [-2.098, 7.559, 10.328], [1.738, 4.04, 10.786], [1.76, 8.772, 11.882], [4.355, 3.934, 12.029], [-3.928, 4.118, 12.016], [-1.775, 2.558, 12.073], [-0.668, 4.832, 12.172], [2.599, 1.91, 12.498], [-0.848, 9.51, 12.673], [3.676, 6.809, 12.919], [0.414, 2.918, 13.448], [-3.962, 5.912, 13.609], [-1.313, 6.764, 13.915], [2.683, 3.97, 13.915], [0.739, 5.365, 13.979], [-1.404, 1.181, 13.992], [-3.386, 8.153, 14.067], [-5.362, 3.954, 14.028], [1.08, 7.756, 14.139], [5.079, 4.845, 14.338], [-2.183, 3.96, 14.745], [-6.262, 6.722, 15.115], [2.62, 5.787, 15.507], [-1.425, 8.677, 15.515], [7.047, 5.316, 15.816], [1.002, 3.827, 15.861], [-2.974, 6.643, 15.898], [0.979, 9.524, 15.884], [2.977, 8.105, 15.884], [4.985, 6.695, 15.881], [-4.575, 4.766, 16.212], [-0.666, 2.014, 16.213], [0.145, 6.646, 16.736], [4.131, 3.772, 16.837], [-3.078, 2.871, 17.425], [-7.172, 5.668, 17.548], [-0.691, 3.813, 17.8], [-4.693, 6.62, 17.81], [3.317, 6.607, 17.777], [-0.724, 9.437, 17.775], [-2.713, 5.182, 17.828], [1.306, 2.361, 17.82], [1.72, 4.711, 18.092], [-2.285, 7.517, 18.138], [2.486, 9.41, 18.726], [6.472, 6.554, 18.716], [-0.812, 5.675, 19.353], [3.221, 2.769, 19.459], [1.608, 6.563, 19.654], [-2.387, 9.342, 19.715], [-2.351, 3.732, 19.758], [-6.347, 6.528, 19.704], [-0.386, 7.97, 19.727], [3.658, 5.102, 19.678], [4.111, 7.489, 19.949], [0.046, 10.285, 20.034], [-3.223, 6.471, 20.798], [0.694, 3.708, 20.612]]}, "structure_relaxed_in_r2scan": {"lattice_angstrom": [[8.027, 5.676, 0.0], [-8.027, 5.676, 0.0], [2.957, 0.493, 37.627]], "species": ["Cu", "Cu", "Cu", "Cu", "Cu", "Cu", "Cu", "Cu", "Cu", "Cu", "Y", "Y", "Cu", "Cu", "Cu", "Cu", "Cu", "Ge", "Cu", "Cu", "Cu", "Cu", "Y", "Y", "Ge", "Ge", "Ge", "Ge", "Ge", "Ge", "Ge", "Y", "Ge", "Ge", "Ge", "Ge", "Ge", "Ge", "Ge", "Ge", "Ge", "Ge", "Ge", "Ge", "Ge", "Ge", "Ge", "Ge", "Ge", "Ge", "Ge", "Ge", "Ge", "Ge", "Ge", "Ge", "Ge", "Ge", "Ge", "Ge", "Ge", "Ge", "Ge", "Ge", "Ge", "Ge", "Ge", "Ge", "Ge", "Ge", "Ge", "Ge", "Ge", "Ge", "Ge", "Ge", "Ge", "Ge", "Ge", "Ge", "Ge", "Ge", "Ge", "Ge", "Ge", "Ge", "Ge", "Ge", "Ge", "Ge", "Ge", "Ge", "Ge", "Ge", "Ge", "Ge", "Ge", "Ge", "Ge", "Ge", "Ge", "Ge", "Ge", "Ge", "Ge", "Ge", "Ge", "Ge", "Ge", "Ge", "Ge", "Ge", "Ge", "Ge", "Ge", "Ge", "Ge", "Ge", "Ge", "Ge", "Y", "Ge", "Ge", "Ge", "Ge", "Ge", "Ge", "Y", "Y", "Cu", "Cu", "Ge", "Cu", "Cu", "Cu", "Cu", "Cu", "Cu", "Cu", "Y", "Y", "Cu", "Cu", "Cu", "Cu", "Cu", "Cu", "Cu", "Cu", "Cu", "Cu", "Y", "Y", "Cu", "Cu", "Cu", "Cu", "Cu", "Cu", "Cu", "Cu", "Cu", "Cu", "Y", "Y", "Cu", "Cu", "Cu", "Cu", "Cu", "Cu", "Cu", "Cu", "Cu", "Cu", "Y", "Y"], "cartesian_positions_angstrom": [[-1.43, 7.92, -16.367], [2.661, 4.994, -16.356], [5.093, 5.942, -16.085], [3.027, 7.333, -16.019], [-0.926, 10.249, -15.976], [1.018, 8.75, -15.988], [-3.043, 5.97, -15.981], [1.095, 3.11, -15.924], [-0.67, 1.316, -15.721], [-4.67, 4.016, -15.446], [0.078, 5.802, -15.364], [-3.879, 8.61, -14.993], [4.941, 7.798, -14.531], [3.581, 5.67, -14.219], [1.038, 10.473, -14.223], [-0.651, 8.66, -14.139], [-2.647, 4.529, -14.079], [1.144, 1.556, -14.023], [-4.66, 5.978, -13.891], [-0.709, 3.142, -13.939], [-2.104, 6.774, -13.674], [1.697, 4.154, -13.535], [6.432, 5.805, -13.196], [2.264, 7.888, -13.09], [-0.214, 5.427, -12.635], [2.846, 2.122, -12.239], [-2.593, 2.724, -12.26], [3.837, 4.476, -12.16], [-2.084, 8.622, -12.096], [-4.303, 4.462, -12.017], [0.322, 9.578, -11.928], [0.128, 2.968, -11.077], [2.037, 7.342, -10.231], [0.042, 11.253, -10.142], [0.022, 5.901, -10.144], [5.908, 6.991, -10.08], [3.835, 5.651, -9.976], [-2.031, 7.229, -10.036], [-5.86, 6.955, -9.931], [-3.858, 5.601, -9.934], [-0.025, 4.308, -8.126], [-1.991, 2.787, -8.053], [2.001, 8.491, -8.062], [2.005, 2.863, -8.03], [0.014, 9.954, -8.023], [4.027, 4.244, -7.998], [-1.994, 8.543, -7.994], [-3.996, 4.195, -7.971], [2.007, 7.095, -6.02], [-2.007, 7.095, -6.02], [6.02, 7.095, -6.02], [-6.02, 7.095, -6.02], [-4.013, 5.676, -6.02], [0.0, 0.0, -6.02], [0.0, 5.676, -6.02], [4.013, 5.676, -6.02], [-4.013, 4.257, -4.013], [0.0, 9.932, -4.013], [0.0, 4.257, -4.013], [4.013, 4.257, -4.013], [-2.007, 8.514, -4.013], [2.007, 2.838, -4.013], [2.007, 8.514, -4.013], [-2.007, 2.838, -4.013], [-2.007, 7.095, -2.007], [-6.02, 7.095, -2.007], [2.007, 7.095, -2.007], [6.02, 7.095, -2.007], [-8.027, 5.676, -2.007], [4.013, 5.676, -2.007], [-4.013, 5.676, -2.007], [0.0, 5.676, -2.007], [0.0, 9.932, 0.0], [4.013, 4.257, 0.0], [-4.013, 4.257, 0.0], [0.0, 4.257, 0.0], [2.007, 2.838, 0.0], [-2.007, 2.838, 0.0], [-2.007, 8.514, 0.0], [2.007, 8.514, 0.0], [-6.02, 7.095, 2.007], [6.02, 7.095, 2.007], [-2.007, 7.095, 2.007], [2.007, 7.095, 2.007], [4.013, 5.676, 2.007], [0.0, 5.676, 2.007], [-8.027, 5.676, 2.007], [-4.013, 5.676, 2.007], [4.013, 4.257, 4.013], [0.0, 4.257, 4.013], [0.0, 9.932, 4.013], [-4.013, 4.257, 4.013], [-2.007, 2.838, 4.013], [2.007, 8.514, 4.013], [2.007, 2.838, 4.013], [-2.007, 8.514, 4.013], [6.02, 7.095, 6.02], [2.007, 7.095, 6.02], [-6.02, 7.095, 6.02], [-2.007, 7.095, 6.02], [0.0, 5.676, 6.02], [-4.013, 5.676, 6.02], [4.013, 5.676, 6.02], [0.0, 0.0, 6.02], [4.028, 4.224, 7.994], [2.015, 8.532, 8.014], [-2.032, 2.839, 8.001], [-3.985, 4.282, 8.036], [-0.009, 9.946, 8.048], [-0.029, 4.249, 8.033], [-1.997, 8.489, 8.051], [2.013, 2.757, 8.086], [-0.27, 5.918, 9.878], [-1.833, 1.358, 9.94], [4.114, 5.676, 10.006], [-3.823, 5.716, 10.043], [1.979, 7.11, 10.049], [-6.012, 6.81, 10.098], [-0.009, 11.044, 10.258], [-2.056, 7.539, 10.339], [1.766, 4.084, 10.786], [1.745, 8.776, 11.849], [4.344, 3.993, 12.065], [-3.943, 4.143, 11.984], [-1.815, 2.567, 12.075], [-0.672, 4.814, 12.147], [2.548, 1.898, 12.485], [-0.845, 9.511, 12.678], [3.685, 6.843, 12.937], [0.405, 2.919, 13.415], [-3.975, 5.916, 13.612], [-1.351, 6.769, 13.91], [2.663, 3.988, 13.9], [0.714, 5.393, 13.974], [-1.376, 1.167, 13.973], [-3.386, 8.165, 14.046], [-5.378, 3.967, 14.004], [1.081, 7.767, 14.158], [5.086, 4.861, 14.335], [-2.184, 3.97, 14.775], [-6.266, 6.742, 15.113], [2.612, 5.794, 15.507], [-1.408, 8.692, 15.513], [7.06, 5.336, 15.819], [1.001, 3.838, 15.842], [-3.002, 6.665, 15.892], [0.988, 9.545, 15.88], [2.982, 8.116, 15.866], [4.991, 6.713, 15.87], [-4.592, 4.776, 16.202], [-0.667, 2.03, 16.213], [0.14, 6.648, 16.762], [4.134, 3.787, 16.821], [-3.065, 2.871, 17.421], [-7.149, 5.667, 17.547], [-0.689, 3.814, 17.797], [-4.693, 6.614, 17.803], [3.324, 6.605, 17.764], [-0.715, 9.445, 17.767], [-2.707, 5.191, 17.824], [1.31, 2.364, 17.822], [1.716, 4.711, 18.088], [-2.293, 7.533, 18.124], [2.493, 9.391, 18.71], [6.477, 6.543, 18.709], [-0.792, 5.647, 19.374], [3.237, 2.766, 19.443], [1.617, 6.555, 19.649], [-2.379, 9.344, 19.707], [-2.356, 3.724, 19.757], [-6.349, 6.525, 19.704], [-0.378, 7.956, 19.704], [3.66, 5.097, 19.674], [4.105, 7.48, 19.945], [0.055, 10.275, 20.035], [-3.207, 6.469, 20.758], [0.71, 3.667, 20.612]]}}, {"contact_face": "(10-11)", "contact_strains_percent": [3.1, -6.5], "area_angstrom2": 113.9, "formula": "Cu74Ge130Y18", "electron_barrier_eV": 0.44, "hole_barrier_eV": 0.21, "interface_energy_J_per_m2": 0.46, "k_mesh": [4, 2, 1], "largest_force_eV_per_angstrom": 0.055, "relaxation_settled": true, "thickest_mixed_layer_angstrom": 3.4, "contact_atoms": 92, "contact_atoms_over_3.6_angstrom_from_the_semiconductors": 45, "structure_from_the_learned_potential": {"lattice_angstrom": [[-8.027, 5.676, 0.0], [-4.013, -11.351, 0.0], [0.535, -3.423, 37.688]], "species": ["Cu", "Cu", "Cu", "Cu", "Cu", "Cu", "Cu", "Cu", "Cu", "Cu", "Cu", "Cu", "Cu", "Cu", "Cu", "Cu", "Y", "Cu", "Y", "Y", "Ge", "Cu", "Cu", "Cu", "Cu", "Cu", "Cu", "Y", "Ge", "Ge", "Ge", "Ge", "Ge", "Ge", "Ge", "Ge", "Ge", "Y", "Ge", "Ge", "Ge", "Ge", "Ge", "Ge", "Ge", "Ge", "Ge", "Ge", "Ge", "Ge", "Ge", "Ge", "Ge", "Ge", "Ge", "Ge", "Ge", "Ge", "Ge", "Ge", "Ge", "Ge", "Ge", "Ge", "Ge", "Ge", "Ge", "Ge", "Ge", "Ge", "Ge", "Ge", "Ge", "Ge", "Ge", "Ge", "Ge", "Ge", "Ge", "Ge", "Ge", "Ge", "Ge", "Ge", "Ge", "Ge", "Ge", "Ge", "Ge", "Ge", "Ge", "Ge", "Ge", "Ge", "Ge", "Ge", "Ge", "Ge", "Ge", "Ge", "Ge", "Ge", "Ge", "Ge", "Ge", "Ge", "Ge", "Ge", "Ge", "Ge", "Ge", "Ge", "Ge", "Ge", "Ge", "Ge", "Ge", "Ge", "Ge", "Ge", "Ge", "Ge", "Ge", "Ge", "Ge", "Ge", "Ge", "Ge", "Ge", "Ge", "Ge", "Ge", "Ge", "Ge", "Ge", "Ge", "Ge", "Ge", "Ge", "Ge", "Ge", "Ge", "Ge", "Ge", "Ge", "Ge", "Ge", "Ge", "Y", "Y", "Ge", "Ge", "Ge", "Ge", "Ge", "Ge", "Cu", "Ge", "Ge", "Cu", "Cu", "Ge", "Y", "Cu", "Cu", "Cu", "Y", "Cu", "Cu", "Cu", "Ge", "Cu", "Y", "Cu", "Cu", "Cu", "Cu", "Cu", "Cu", "Cu", "Cu", "Cu", "Cu", "Cu", "Cu", "Cu", "Y", "Y", "Y", "Y", "Cu", "Cu", "Cu", "Cu", "Cu", "Cu", "Cu", "Cu", "Cu", "Cu", "Cu", "Cu", "Cu", "Cu", "Cu", "Cu", "Cu", "Cu", "Cu", "Cu", "Y", "Y", "Y", "Y", "Cu", "Cu", "Cu", "Cu", "Cu", "Cu", "Cu", "Cu"], "cartesian_positions_angstrom": [[-9.934, -2.692, -16.401], [-7.994, 3.01, -16.474], [-4.831, -2.694, -16.241], [-6.886, -8.51, -16.26], [-6.983, -6.066, -15.896], [-2.093, -5.999, -15.848], [-5.145, -0.337, -15.885], [-0.264, -0.408, -15.849], [-5.148, 1.967, -15.501], [-2.227, -3.512, -15.46], [-2.724, 0.488, -15.461], [-4.593, -9.456, -15.406], [-7.122, -3.713, -15.238], [-8.633, -1.928, -14.532], [-6.636, 3.713, -14.62], [-3.243, -7.726, -14.473], [-9.787, -4.836, -14.436], [-8.262, -7.459, -14.459], [-7.706, 0.966, -14.429], [-4.526, -4.834, -14.345], [-3.575, -1.641, -14.284], [-5.731, -7.581, -14.254], [-6.097, -1.685, -14.097], [-1.03, -1.86, -14.056], [-7.163, -5.579, -13.433], [-1.372, 0.577, -13.465], [-10.019, -0.386, -13.255], [-4.316, 0.914, -12.932], [-2.184, -3.756, -12.878], [-6.564, -3.457, -12.518], [-7.492, 5.084, -12.491], [-9.971, -2.83, -12.282], [-7.827, -1.252, -12.236], [-4.148, -7.093, -12.206], [-6.37, 2.833, -12.186], [-8.052, -7.376, -12.045], [-5.909, -8.882, -12.018], [-1.981, -1.526, -11.202], [-2.01, -4.351, -10.235], [-6.052, -4.26, -10.188], [-4.069, -5.722, -10.133], [-9.931, -4.138, -10.117], [-8.022, -5.756, -10.097], [-4.134, -0.013, -10.093], [-7.994, -0.067, -10.055], [-6.111, 1.5, -10.038], [-11.917, -5.569, -9.987], [-2.025, 1.398, -9.834], [-2.01, -2.894, -8.112], [-6.036, -2.892, -8.094], [-4.043, -1.433, -8.06], [-8.007, 4.244, -8.034], [-3.987, -7.067, -8.056], [-10.01, -2.831, -8.031], [-8.035, -7.074, -8.022], [-6.002, 2.845, -8.002], [-8.008, -1.434, -8.019], [-6.01, -8.445, -7.943], [-6.02, -4.257, -6.02], [-6.02, 1.419, -6.02], [-2.007, -4.257, -6.02], [-2.007, 1.419, -6.02], [-10.033, -4.257, -6.02], [-4.013, 0.0, -6.02], [-8.027, -5.676, -6.02], [0.0, 0.0, -6.02], [-4.013, -5.676, -6.02], [-8.027, 0.0, -6.02], [-4.013, -1.419, -4.013], [-8.027, -7.095, -4.013], [-8.027, 4.257, -4.013], [-4.013, -7.095, -4.013], [-8.027, -1.419, -4.013], [-6.02, -8.514, -4.013], [-6.02, -2.838, -4.013], [-10.033, -2.838, -4.013], [-2.007, -2.838, -4.013], [-6.02, 2.838, -4.013], [-2.007, 1.419, -2.007], [-6.02, -4.257, -2.007], [-10.033, -4.257, -2.007], [-2.007, -4.257, -2.007], [-6.02, 1.419, -2.007], [-4.013, -5.676, -2.007], [-4.013, 0.0, -2.007], [-8.027, 0.0, -2.007], [0.0, 0.0, -2.007], [-8.027, -5.676, -2.007], [-4.013, -7.095, 0.0], [-4.013, -1.419, 0.0], [-8.027, -1.419, 0.0], [-8.027, 4.257, 0.0], [-8.027, -7.095, 0.0], [-2.007, -2.838, 0.0], [-6.02, -8.514, 0.0], [-6.02, 2.838, 0.0], [-10.033, -2.838, 0.0], [-6.02, -2.838, 0.0], [-2.007, -4.257, 2.007], [-2.007, 1.419, 2.007], [-6.02, 1.419, 2.007], [-10.033, -4.257, 2.007], [-6.02, -4.257, 2.007], [0.0, 0.0, 2.007], [-4.013, -5.676, 2.007], [-8.027, -5.676, 2.007], [-8.027, 0.0, 2.007], [-4.013, 0.0, 2.007], [-8.027, 4.257, 4.013], [-4.013, -7.095, 4.013], [-8.027, -7.095, 4.013], [-8.027, -1.419, 4.013], [-4.013, -1.419, 4.013], [-10.033, -2.838, 4.013], [-2.007, -2.838, 4.013], [-6.02, -2.838, 4.013], [-6.02, 2.838, 4.013], [-6.02, -8.514, 4.013], [-10.033, -4.257, 6.02], [-2.007, -4.257, 6.02], [-6.02, -4.257, 6.02], [-6.02, 1.419, 6.02], [-2.007, 1.419, 6.02], [-8.027, 0.0, 6.02], [0.0, 0.0, 6.02], [-4.013, 0.0, 6.02], [-8.027, -5.676, 6.02], [-4.013, -5.676, 6.02], [-5.992, -2.827, 7.977], [-4.003, -7.157, 7.998], [-8.01, -1.438, 8.017], [-10.012, -2.865, 8.029], [-6.042, -8.512, 8.029], [-4.003, -1.422, 8.04], [-6.064, 2.872, 8.041], [-8.036, -7.057, 8.075], [-8.058, 4.319, 8.067], [-1.997, -2.922, 8.127], [-4.164, 0.195, 9.964], [-5.85, -4.237, 9.955], [-7.939, -0.063, 10.049], [-4.035, -5.903, 10.086], [-9.996, -4.21, 10.094], [-7.89, -5.623, 10.14], [-6.06, -9.863, 10.098], [-6.139, 1.631, 10.184], [-4.004, -11.379, 10.208], [-2.019, -4.487, 10.34], [-2.277, -1.702, 11.105], [-9.846, -7.188, 11.647], [-5.343, -2.868, 11.974], [-7.538, -1.455, 12.077], [-4.521, -7.143, 12.23], [-9.86, -3.074, 12.299], [-4.718, -0.365, 12.49], [-6.618, -8.992, 12.417], [-9.986, -0.601, 12.626], [-7.115, -6.077, 12.755], [-1.98, -3.96, 13.11], [-7.297, -3.738, 13.219], [-4.299, -9.554, 13.351], [-2.016, -0.066, 13.5], [-7.178, 0.933, 13.874], [-3.49, -2.118, 13.946], [-0.787, -2.125, 13.914], [-8.076, -7.837, 14.082], [-4.627, -4.816, 14.174], [-3.063, -7.653, 14.288], [-5.968, -1.934, 14.309], [-8.578, -1.927, 14.298], [-6.504, 3.727, 14.412], [-5.626, -7.68, 14.453], [-9.566, -4.795, 14.585], [-4.56, -0.067, 15.031], [-2.617, 1.541, 15.201], [-0.118, -0.088, 15.139], [-9.861, -0.014, 15.156], [-7.023, -5.866, 15.349], [-2.154, -3.358, 15.684], [-5.064, 2.168, 15.81], [-7.174, -3.444, 15.792], [-4.109, -9.147, 15.86], [-2.343, -0.944, 15.967], [-7.345, -1.005, 16.151], [-4.317, -6.782, 16.284], [-9.25, -6.899, 16.423], [-4.748, -2.079, 17.103], [-9.745, -2.064, 17.197], [-6.702, -7.784, 17.383], [-7.784, 3.556, 17.181], [-5.744, -4.942, 17.236], [-10.784, -5.002, 17.316], [-3.732, 0.743, 17.326], [-8.745, 0.769, 17.21], [-3.232, -4.931, 17.192], [-8.256, -4.974, 17.339], [-1.213, 0.702, 17.321], [-6.202, 0.701, 17.261], [-2.203, -3.053, 18.144], [-7.143, -3.135, 18.304], [-4.104, -8.796, 18.352], [-5.19, 2.579, 18.342], [-2.365, -0.764, 18.757], [-7.38, -0.794, 18.716], [-4.317, -6.43, 18.797], [-9.386, -6.472, 18.863], [-4.604, -4.092, 19.2], [-9.568, -4.118, 19.286], [-2.471, 1.558, 19.332], [-7.5, 1.538, 19.242], [-4.922, 0.544, 20.269], [-1.99, -5.092, 20.127], [-6.914, -5.133, 20.411], [-3.954, -10.821, 20.356], [-5.981, -2.264, 20.276], [-2.934, -7.949, 20.335], [-7.933, -7.968, 20.396], [-0.928, -2.304, 20.116], [-3.472, -2.301, 20.174], [-8.478, -2.289, 20.273], [-5.415, -7.902, 20.343], [-6.474, 3.337, 20.389]]}, "structure_relaxed_in_r2scan": {"lattice_angstrom": [[-8.027, 5.676, 0.0], [-4.013, -11.351, 0.0], [0.519, -3.428, 37.679]], "species": ["Cu", "Cu", "Cu", "Cu", "Cu", "Cu", "Cu", "Cu", "Cu", "Cu", "Cu", "Cu", "Cu", "Cu", "Cu", "Cu", "Y", "Cu", "Y", "Y", "Ge", "Cu", "Cu", "Cu", "Cu", "Cu", "Cu", "Y", "Ge", "Ge", "Ge", "Ge", "Ge", "Ge", "Ge", "Ge", "Ge", "Y", "Ge", "Ge", "Ge", "Ge", "Ge", "Ge", "Ge", "Ge", "Ge", "Ge", "Ge", "Ge", "Ge", "Ge", "Ge", "Ge", "Ge", "Ge", "Ge", "Ge", "Ge", "Ge", "Ge", "Ge", "Ge", "Ge", "Ge", "Ge", "Ge", "Ge", "Ge", "Ge", "Ge", "Ge", "Ge", "Ge", "Ge", "Ge", "Ge", "Ge", "Ge", "Ge", "Ge", "Ge", "Ge", "Ge", "Ge", "Ge", "Ge", "Ge", "Ge", "Ge", "Ge", "Ge", "Ge", "Ge", "Ge", "Ge", "Ge", "Ge", "Ge", "Ge", "Ge", "Ge", "Ge", "Ge", "Ge", "Ge", "Ge", "Ge", "Ge", "Ge", "Ge", "Ge", "Ge", "Ge", "Ge", "Ge", "Ge", "Ge", "Ge", "Ge", "Ge", "Ge", "Ge", "Ge", "Ge", "Ge", "Ge", "Ge", "Ge", "Ge", "Ge", "Ge", "Ge", "Ge", "Ge", "Ge", "Ge", "Ge", "Ge", "Ge", "Ge", "Ge", "Ge", "Ge", "Ge", "Ge", "Ge", "Ge", "Y", "Y", "Ge", "Ge", "Ge", "Ge", "Ge", "Ge", "Cu", "Ge", "Ge", "Cu", "Cu", "Ge", "Y", "Cu", "Cu", "Cu", "Y", "Cu", "Cu", "Cu", "Ge", "Cu", "Y", "Cu", "Cu", "Cu", "Cu", "Cu", "Cu", "Cu", "Cu", "Cu", "Cu", "Cu", "Cu", "Cu", "Y", "Y", "Y", "Y", "Cu", "Cu", "Cu", "Cu", "Cu", "Cu", "Cu", "Cu", "Cu", "Cu", "Cu", "Cu", "Cu", "Cu", "Cu", "Cu", "Cu", "Cu", "Cu", "Cu", "Y", "Y", "Y", "Y", "Cu", "Cu", "Cu", "Cu", "Cu", "Cu", "Cu", "Cu"], "cartesian_positions_angstrom": [[-9.932, -2.669, -16.397], [-8.003, 3.023, -16.451], [-4.841, -2.678, -16.254], [-6.88, -8.482, -16.274], [-6.992, -6.061, -15.909], [-2.1, -5.977, -15.858], [-5.123, -0.319, -15.886], [-0.27, -0.407, -15.824], [-5.116, 1.97, -15.487], [-2.215, -3.491, -15.456], [-2.72, 0.515, -15.46], [-4.599, -9.442, -15.412], [-7.122, -3.706, -15.235], [-8.624, -1.907, -14.553], [-6.613, 3.702, -14.615], [-3.242, -7.713, -14.489], [-9.806, -4.846, -14.47], [-8.243, -7.446, -14.455], [-7.706, 0.947, -14.449], [-4.527, -4.793, -14.347], [-3.557, -1.63, -14.29], [-5.707, -7.523, -14.284], [-6.075, -1.672, -14.107], [-0.993, -1.873, -13.993], [-7.16, -5.554, -13.439], [-1.342, 0.541, -13.458], [-10.014, -0.375, -13.25], [-4.288, 0.911, -12.897], [-2.162, -3.747, -12.863], [-6.507, -3.426, -12.478], [-7.444, 5.08, -12.431], [-10.004, -2.858, -12.288], [-7.859, -1.287, -12.22], [-4.149, -7.06, -12.21], [-6.339, 2.825, -12.17], [-8.066, -7.35, -12.031], [-5.913, -8.852, -12.045], [-1.994, -1.54, -11.14], [-2.007, -4.376, -10.208], [-6.052, -4.28, -10.153], [-4.07, -5.732, -10.105], [-9.935, -4.134, -10.102], [-8.037, -5.762, -10.078], [-4.151, -0.008, -10.084], [-8.001, -0.088, -10.038], [-6.131, 1.487, -10.017], [-11.927, -5.551, -9.976], [-2.044, 1.404, -9.87], [-2.017, -2.891, -8.112], [-6.041, -2.889, -8.083], [-4.052, -1.434, -8.055], [-8.017, 4.25, -8.044], [-4.0, -7.081, -8.043], [-10.015, -2.831, -8.018], [-8.042, -7.078, -8.013], [-6.013, 2.851, -7.999], [-8.017, -1.438, -8.002], [-6.019, -8.463, -7.955], [-6.02, -4.257, -6.02], [-6.02, 1.419, -6.02], [-2.007, -4.257, -6.02], [-2.007, 1.419, -6.02], [-10.033, -4.257, -6.02], [-4.013, 0.0, -6.02], [-8.027, -5.676, -6.02], [0.0, 0.0, -6.02], [-4.013, -5.676, -6.02], [-8.027, 0.0, -6.02], [-4.013, -1.419, -4.013], [-8.027, -7.095, -4.013], [-8.027, 4.257, -4.013], [-4.013, -7.095, -4.013], [-8.027, -1.419, -4.013], [-6.02, -8.514, -4.013], [-6.02, -2.838, -4.013], [-10.033, -2.838, -4.013], [-2.007, -2.838, -4.013], [-6.02, 2.838, -4.013], [-2.007, 1.419, -2.007], [-6.02, -4.257, -2.007], [-10.033, -4.257, -2.007], [-2.007, -4.257, -2.007], [-6.02, 1.419, -2.007], [-4.013, -5.676, -2.007], [-4.013, 0.0, -2.007], [-8.027, 0.0, -2.007], [0.0, 0.0, -2.007], [-8.027, -5.676, -2.007], [-4.013, -7.095, 0.0], [-4.013, -1.419, 0.0], [-8.027, -1.419, 0.0], [-8.027, 4.257, 0.0], [-8.027, -7.095, 0.0], [-2.007, -2.838, 0.0], [-6.02, -8.514, 0.0], [-6.02, 2.838, 0.0], [-10.033, -2.838, 0.0], [-6.02, -2.838, 0.0], [-2.007, -4.257, 2.007], [-2.007, 1.419, 2.007], [-6.02, 1.419, 2.007], [-10.033, -4.257, 2.007], [-6.02, -4.257, 2.007], [0.0, 0.0, 2.007], [-4.013, -5.676, 2.007], [-8.027, -5.676, 2.007], [-8.027, 0.0, 2.007], [-4.013, 0.0, 2.007], [-8.027, 4.257, 4.013], [-4.013, -7.095, 4.013], [-8.027, -7.095, 4.013], [-8.027, -1.419, 4.013], [-4.013, -1.419, 4.013], [-10.033, -2.838, 4.013], [-2.007, -2.838, 4.013], [-6.02, -2.838, 4.013], [-6.02, 2.838, 4.013], [-6.02, -8.514, 4.013], [-10.033, -4.257, 6.02], [-2.007, -4.257, 6.02], [-6.02, -4.257, 6.02], [-6.02, 1.419, 6.02], [-2.007, 1.419, 6.02], [-8.027, 0.0, 6.02], [0.0, 0.0, 6.02], [-4.013, 0.0, 6.02], [-8.027, -5.676, 6.02], [-4.013, -5.676, 6.02], [-5.999, -2.821, 7.973], [-4.003, -7.162, 7.984], [-8.008, -1.426, 8.012], [-10.004, -2.856, 8.015], [-6.038, -8.516, 8.019], [-4.008, -1.422, 8.055], [-6.052, 2.869, 8.026], [-8.028, -7.065, 8.059], [-8.043, 4.315, 8.055], [-1.991, -2.914, 8.13], [-4.178, 0.21, 9.956], [-5.869, -4.252, 9.925], [-7.929, -0.043, 10.033], [-4.052, -5.9, 10.053], [-9.993, -4.192, 10.088], [-7.901, -5.626, 10.115], [-6.042, -9.883, 10.081], [-6.142, 1.665, 10.184], [-3.988, -11.382, 10.17], [-2.03, -4.494, 10.351], [-2.25, -1.669, 11.084], [-9.858, -7.132, 11.673], [-5.328, -2.904, 11.956], [-7.475, -1.425, 12.054], [-4.57, -7.091, 12.234], [-9.855, -3.122, 12.329], [-4.764, -0.405, 12.446], [-6.579, -8.954, 12.38], [-9.968, -0.607, 12.628], [-7.12, -6.06, 12.745], [-1.973, -3.949, 13.097], [-7.311, -3.726, 13.2], [-4.273, -9.541, 13.352], [-1.989, -0.053, 13.508], [-7.19, 0.936, 13.912], [-3.488, -2.103, 13.903], [-0.785, -2.121, 13.936], [-8.068, -7.82, 14.078], [-4.63, -4.797, 14.233], [-3.058, -7.637, 14.294], [-5.961, -1.954, 14.333], [-8.556, -1.901, 14.281], [-6.49, 3.717, 14.443], [-5.623, -7.69, 14.496], [-9.556, -4.778, 14.64], [-4.551, -0.073, 15.01], [-2.636, 1.544, 15.2], [-0.093, -0.088, 15.145], [-9.855, -0.005, 15.166], [-7.026, -5.866, 15.347], [-2.159, -3.341, 15.682], [-5.063, 2.167, 15.789], [-7.178, -3.45, 15.793], [-4.092, -9.15, 15.861], [-2.332, -0.939, 15.938], [-7.341, -1.024, 16.158], [-4.308, -6.796, 16.298], [-9.258, -6.898, 16.442], [-4.736, -2.052, 17.142], [-9.741, -2.055, 17.199], [-6.715, -7.765, 17.398], [-7.801, 3.556, 17.198], [-5.739, -4.943, 17.239], [-10.791, -5.01, 17.32], [-3.739, 0.749, 17.308], [-8.742, 0.77, 17.209], [-3.232, -4.926, 17.182], [-8.256, -4.968, 17.356], [-1.224, 0.72, 17.315], [-6.204, 0.703, 17.238], [-2.197, -3.064, 18.146], [-7.133, -3.121, 18.286], [-4.106, -8.778, 18.344], [-5.197, 2.57, 18.342], [-2.381, -0.757, 18.732], [-7.376, -0.781, 18.72], [-4.313, -6.415, 18.805], [-9.387, -6.48, 18.874], [-4.61, -4.086, 19.207], [-9.585, -4.115, 19.278], [-2.508, 1.564, 19.318], [-7.518, 1.545, 19.246], [-4.963, 0.534, 20.256], [-1.984, -5.082, 20.139], [-6.924, -5.139, 20.374], [-3.973, -10.82, 20.333], [-5.996, -2.254, 20.28], [-2.941, -7.943, 20.327], [-7.951, -7.963, 20.394], [-0.95, -2.291, 20.103], [-3.482, -2.283, 20.158], [-8.48, -2.29, 20.266], [-5.423, -7.913, 20.337], [-6.505, 3.348, 20.388]]}}], "notes_on_the_results": {"notes": ["at electron barriers under 0.28 eV the Fermi level is inside r²SCAN's own conduction band, whose electrons may hold the barrier up", "in all of its cells the two crystals have mixed, so the interface isn't abrupt: the barrier there is that of the mixed layer found, and not of the contact's own crystal and face, and the interface energy includes the heat of that reaction, as far as this thin cell and short search let it go", "the search could add or remove atoms at the chemical potentials given, as if from a reservoir, and the interface energy includes what that gained; had the two crystals been their only source, with pure elements left over, the same cells would give 0.51 J/m², or less if those elements reacted in turn"]}, "run_times": ["structure search with the learned potential PET-MAD, 2 runs (177 to 222 atoms): 1,026 to 1,244 s each on 16 vCPUs (AMD EPYC).", "r²SCAN relaxation in our DFT code (177 atoms): 290 s on 16 vCPUs (AMD EPYC).", "r²SCAN single point in our DFT code (177 atoms): 1,640 s on 60 vCPUs (Intel Xeon).", "r²SCAN relaxation in our DFT code (222 atoms): 409 s on 60 vCPUs (Intel Xeon).", "r²SCAN single point in our DFT code (222 atoms): 195 s on 60 vCPUs (AMD EPYC)."]}